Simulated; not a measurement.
{"formula": "PrCdTl", "space_group": "P6_3/mmc", "property": "relaxed structure and formation energy", "method": {"name": "r²SCAN", "program": "our DFT code", "known_error": "On compounds of trivalent lanthanides with 4f in the core in our tests, it missed measured volumes by 1.5% and five formation enthalpies by 0.1 eV per atom on average. Its competing phases and elements may have used one too. Put on one zero, their energies agreed within 0.13 meV per atom in nine of ten, but about one magnetic run in fifty ended in another state."}, "notes": ["A learned potential took the relaxation's first steps, and DFT finished it. No distortion of lower symmetry was looked for, except any that an order of spins or orbitals brings, so the crystal may be unstable against one.", "The values with spin–orbit coupling rest on a further run, with no atom moved and the spins started along c. All the others leave it out. In our tests on six compounds, our DFT code and VASP differed by 0.01 eV per atom on average in the coupling's effect on the formation energy.", "The hull is built from a list of measured and predicted phases of these elements, in the same method. Most of those were relaxed by a learned potential and then loosely by DFT, which in a few left the potential's cell as it was.", "The states at the Fermi level are averaged over about 0.1 eV.", "The formation energy is relative to double hcp Pr, hcp Cd and hcp Tl.", "A real form can lie above another if it is made at high pressure or temperature. DFT can also misrank two forms, as r²SCAN puts rutile above anatase, and hcp Co above bcc.", "Pr is calculated as trivalent, with its 4f electrons held in the core, so their moment and levels are left out. Its PAW file is pslibrary's, regenerated with an added f projector that was set by agreement with VASP.", "Holding 4f in the core leaves false steps in formation energy from one lanthanide to the next. The energy above the hull mostly cancels these steps. A frozen 4f shell overstates the lanthanides' contraction. In our r²SCAN tests against measured cells, insulators' volumes were typically 2% too large with Pr or Nd and 1 to 2% too small with Dy to Tm, against 0.5% too large with Y, La or Lu.", "Its values with spin–orbit coupling are our DFT code's without it, plus the changes that VASP finds in r²SCAN, since our DFT code can't add it with our PAW files that hold 4f electrons in the core."], "caution": "Some of these results are doubtful; see the notes after them.", "values": {"formation_energy_eV_per_atom": -0.439, "energy_above_hull_meV_per_atom": 53, "band_gap_eV": 0.0, "states_at_fermi_level_per_eV_per_atom": 0.5, "unenhanced_sommerfeld_coefficient_mJ_per_K2_per_mol_of_atoms": 1.17, "density_g_per_cm3": 9.27, "volume_Å3_per_atom": 27.33, "magnetic_order_without_4f_moments": "ferromagnetic", "kind_of_order_is_decided_in_this_method": false, "net_moment_without_4f_moments_μB_per_formula_unit": 0.28, "formation_energy_with_spin_orbit_eV_per_atom": -0.462, "band_gap_with_spin_orbit_eV": 0.0, "dimensions_of_bonding": 3, "is_polar": false, "nearest_neighbours_Å": {"Cd–Tl": 2.87, "Pr–Cd": 3.45}, "neighbours": {"Pr": "6 Cd at 3.45 Å, 6 Tl at 3.45 Å and 2 Pr at 3.83 Å", "Cd": "3 Tl at 2.87 Å and 6 Pr at 3.45 Å", "Tl": "3 Cd at 2.87 Å and 6 Pr at 3.45 Å"}, "lowest_mixture_of_other_formulas": [{"formula": "Pr3Cd4Tl2", "space_group": "P-62m", "share_of_atoms": 0.75, "formation_energy_eV_per_atom": -0.469, "structure_is_from": "OQMD"}, {"formula": "Pr3Tl5", "space_group": "Cmcm", "share_of_atoms": 0.167, "formation_energy_eV_per_atom": -0.509, "structure_is_from": "the Materials Project"}, {"formula": "PrTl3", "space_group": "Pm-3m", "share_of_atoms": 0.083, "formation_energy_eV_per_atom": -0.401, "structure_is_from": "the Materials Project"}], "energy_above_that_mixture_meV_per_atom": 31}, "structure": {"cell": {"a": 4.972, "c": 7.659}, "sites": [["Pr", "2a", 0, 0, 0], ["Cd", "2c", "1/3", "2/3", 0.25], ["Tl", "2d", "1/3", "2/3", 0.75]], "relaxed_in": "r²SCAN", "before_relaxation": {"source": "a calculated one from the Materials Project", "space_group": "P6_3/mmc", "cell": {"a": 4.964, "c": 7.711}, "sites": [["Pr", "2a", 0, 0, 0], ["Cd", "2c", "1/3", "2/3", 0.25], ["Tl", "2d", "1/3", "2/3", 0.75]]}}, "notes_on_the_results": {"notes": ["Its moments are too faint for the states to be ranked, so the kind of order isn't decided.", "Its only moments lie outside the 4f shells of Pr. The real crystal's order would be set by the 4f moments, which are left out.", "The crystal lies 53 meV per atom above another structure of this formula, one from OQMD in space group P6_3mc. That structure has a formation energy of −0.492 eV per atom and 27.5 Å³ per atom, and is listed with 6 atoms in its primitive cell. On its own mesh of k-points, that structure's gap is zero in r²SCAN.", "The relaxed crystal is itself among the listed phases, one from the Materials Project, and the Materials Project or the COD lists a sample in its space group.", "DFT often gives a metal weak moments, outside its 4f shells, that the real one lacks, so this one's may not be real.", "Its states at the Fermi level have no value with spin–orbit coupling, since the ground state and the further runs with it and without it don't all have the same net moment, which may or may not be the coupling's doing."]}, "run_times": {"relaxation_and_ground_state": ["Our DFT code, r²SCAN single point, 13 runs: from 7 s (6 atoms, 245 k-points, light settings) to 23 s (12 atoms, 147 k-points, spin-polarised, light settings) on 4 vCPUs (AMD EPYC), summing to 2.9 min.", "Our DFT code, r²SCAN relaxation, 2 runs (6 atoms, spin-polarised): 17 s (700 k-points, 4 steps) and 18 s (320 k-points, 7 steps) on 16 vCPUs (AMD EPYC).", "Our DFT code, r²SCAN single point with band energies (6 atoms, 700 k-points, bands at 129 k-points, spin-polarised): 16 s on 16 vCPUs (AMD EPYC)."]}}